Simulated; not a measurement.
{"formula": "Y4SbTe2Se", "space_group": "P2/m", "property": "Mössbauer parameters", "of": {"nucleus": "121Sb"}, "method": {"name": "r²SCAN+rVV10", "program": "dft", "known_error": "In our tests its isomer shifts missed 16 measured ones by 0.5 mm/s on average, and its quadrupole couplings missed 83 measured ones of various elements, three of them Sb's, by 10% in the median."}, "notes": ["The parameters are for atoms at rest. Velocities are for the γ ray of 37.13 keV. The coupling is eQVzz, for the ground level's tabulated quadrupole moment Q of −543 mb (Stone, IAEA, INDC(NDS)-0833, 2021).", "The isomer shift is against InSb, from the density at the nucleus by a straight line that is fitted to the measured shifts of 16 sites. In our tests that line put InSb itself at +0.47 mm/s, and not at zero. How well it ranks similar crystals hasn't been tested.", "Spin–orbit coupling is left out, which can move the gradients at and beside Sb and Te. In our tests it moved some heavy elements' by next to nothing, and Bi's in Bi₂Se₃ by over half."], "caution": "Some of these results are doubtful; see the notes after them.", "structure": {"cell": {"a": 7.39, "b": 4.265, "c": 7.484, "beta": 109.34}, "sites": [["Y", "2m", 0.269, 0, 0.7759], ["Y", "2n", 0.2551, 0.5, 0.2312], ["Sb", "1a", 0, 0, 0], ["Te", "1f", 0, 0.5, 0.5], ["Te", "1g", 0.5, 0, 0.5], ["Se", "1e", 0.5, 0.5, 0]], "relaxed_in": "r²SCAN+rVV10", "starting_structure": "a calculated one from the Alexandria database"}, "values": {"sites": {"Sb": {"isomer_shift_mm_per_s": 1.74, "quadrupole_coupling_mm_per_s": 0.46, "Vzz_1e21_V_per_m2": -1.05, "asymmetry": 0.73, "Vzz_axis": "along b"}}}, "ground_state": {"method": "r²SCAN+rVV10", "program": "dft", "energy_above_hull_meV_per_atom": 33, "magnetic_order": "none"}, "notes_on_the_results": {"notes": ["At Sb, a coarser mesh of k-points changes the quadrupole coupling by 0.03 mm/s.", "By Löwdin's projections, Sb's valence shell holds 1.48 s and 3.99 p electrons, of which the p orbital along the axis of Vzz holds 1.33 electrons, and the two across it 1.33 each on average. These counts move charge from anions to cations, so they compare only between sites with like neighbours, and to about 0.03 electron. In our tests an imbalance of under 0.2 electron followed the gradient poorly. In a few test crystals an s electron was worth about −19 mm/s of shift, and a p electron +1."]}, "run_times": {"this_property": ["r²SCAN+rVV10 single point with electric field gradients, 2 runs (8 atoms): 28 s (864 k-points) and 38 s (1,760 k-points) on 16 vCPUs (AMD EPYC).", "r²SCAN+rVV10 single point (8 atoms, 384 k-points): 15 s on 16 vCPUs (AMD EPYC).", "Together these used 22 vCPU-minutes."]}}